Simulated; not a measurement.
{"formula": "Ba2HfS4", "space_group": "P2_1/m", "property": "electric field gradients and quadrupole couplings", "method": {"name": "r²SCAN+rVV10", "program": "dft", "known_error": "In our tests on 74 crystals, 83 quadrupole couplings of various elements lay typically 10% from the measured ones, and within 25% four times in five, though small ones can be far off."}, "notes": ["The gradients are for atoms at rest. Vzz is the tensor's principal value of largest size. A coupling is the size of eQVzz/h, for the isotope's tabulated quadrupole moment Q (Stone, IAEA, INDC(NDS)-0833, 2021). A site's number counts its element's sites in the structure's order.", "Spin–orbit coupling is left out, which can move the gradients at and beside Hf. In our tests it moved some heavy elements' by next to nothing, and Bi's in Bi₂Se₃ by over half.", "The remaining notes are on the crystal's structure and ground state.", "The gap in r²SCAN+rVV10 is typically 20 to 30% too narrow, by our tests."], "values": {"sites": {"Ba1": {"Vzz_1e21_V_per_m2": -8.2, "asymmetry": 0.38, "isotope": "137Ba", "quadrupole_coupling_size_MHz": 46.8, "highest_NQR_line_MHz": 23.9}, "Ba2": {"Vzz_1e21_V_per_m2": -4.31, "asymmetry": 0.59, "isotope": "137Ba", "quadrupole_coupling_size_MHz": 24.6, "highest_NQR_line_MHz": 13.0}, "Hf": {"Vzz_1e21_V_per_m2": 10.2, "asymmetry": 0.28, "isotope": "177Hf", "quadrupole_coupling_size_MHz": 831, "highest_NQR_line_MHz": 177}, "S1": {"Vzz_1e21_V_per_m2": 2.2, "asymmetry": 0.53, "Vzz_axis": "along b", "isotope": "33S", "quadrupole_coupling_size_MHz": 3.69, "highest_NQR_line_MHz": 1.93}, "S2": {"Vzz_1e21_V_per_m2": -2.44, "asymmetry": 0.1, "Vzz_axis": "towards a neighbouring Hf", "isotope": "33S", "quadrupole_coupling_size_MHz": 4.09, "highest_NQR_line_MHz": 2.05}, "S3": {"Vzz_1e21_V_per_m2": -3.11, "asymmetry": 0.27, "Vzz_axis": "towards a neighbouring Hf", "isotope": "33S", "quadrupole_coupling_size_MHz": 5.21, "highest_NQR_line_MHz": 2.64}}}, "structure": {"cell": {"a": 7.15, "b": 6.942, "c": 8.874, "beta": 109.12}, "sites": [["Ba", "2e", 0.2082, 0.25, 0.0475], ["Ba", "2e", 0.2801, 0.25, 0.5693], ["Hf", "2e", 0.7716, 0.25, 0.2027], ["S", "2e", 0.5702, 0.25, 0.3689], ["S", "2e", 0.5964, 0.25, 0.9249], ["S", "4f", 0.0016, 0.008, 0.7342]], "relaxed_in": "r²SCAN+rVV10", "starting_structure": "a calculated one from the Alexandria database"}, "ground_state": {"method": "r²SCAN+rVV10", "program": "dft", "energy_above_hull_meV_per_atom": 100, "magnetic_order": "none"}, "notes_on_the_results": {"notes": ["By Löwdin's projections, S1's p orbital along the axis of Vzz holds 1.59 electrons, and the two across it 1.58 each on average; S2's p orbital along the axis of Vzz holds 1.57 electrons, and the two across it 1.59 each on average; S3's p orbital along the axis of Vzz holds 1.56 electrons, and the two across it 1.57 each on average. These counts move charge from anions to cations, so they compare only between sites with like neighbours, and to about 0.03 electron. In our tests an imbalance of under 0.2 electron followed the gradient poorly.", "The remaining notes are on the crystal's structure and ground state.", "Another structure of this formula, one from the Materials Project in space group I4/mmm, lies 98 meV per atom below the crystal."]}, "run_times": {"this_property": ["r²SCAN+rVV10 single point with electric field gradients (14 atoms, 96 k-points): 11 s on 16 vCPUs (AMD EPYC).", "r²SCAN+rVV10 single point (14 atoms, 96 k-points): 13 s on 16 vCPUs (AMD EPYC).", "Together these used 6.4 vCPU-minutes."]}}